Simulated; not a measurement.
{"formula": "Sc7Ge2Te2", "space_group": "Imm2", "property": "relaxed structure and formation energy", "method": {"name": "r²SCAN", "program": "dft", "known_error": "On alloys and other crystals with few anions or none in our tests, it missed measured formation enthalpies by 0.05 eV per atom and volumes by 1.5% on average. Its competing phases and elements may have used any of our builds. Put on one zero, their energies agreed within 0.13 meV per atom in nine of ten, but about one magnetic run in fifty ended in another state."}, "notes": ["A learned potential took the relaxation's first steps, and DFT finished it. No distortion of lower symmetry was looked for, except any that an order of spins or orbitals brings, so the crystal may be unstable against one.", "The values with spin–orbit coupling rest on a further run, with no atom moved and the spins started along c. All the others leave it out.", "The hull is built from a list of measured and predicted phases of these elements, in the same method. Most of those were relaxed by a learned potential and then loosely by DFT, which in a few left the potential's cell as it was.", "In our tests the cohesive energies of 22 transition metals missed by 0.4 eV per atom on average, and a compound carries its elements' errors in proportion.", "The states at the Fermi level are averaged over about 0.1 eV.", "A label such as Sc1 counts that element's sites, in the structure's order.", "The formation energy is relative to hcp Sc (ferromagnetic in r²SCAN, unlike the real metal; the moments lower that metal by about 40 meV per Sc atom), diamond Ge and trigonal Te.", "Our list of phases has no other structure of this formula, so none was compared.", "r²SCAN can give a metal moments that are too large, or that the real one lacks, and can choose the wrong order."], "structure": {"cell": {"a": 4.012, "b": 13.912, "c": 8.841}, "sites": [["Sc", "2a", 0, 0, 0], ["Sc", "4d", 0, 0.1297, 0.403], ["Sc", "4d", 0, 0.3171, 0.6139], ["Sc", "4d", 0, 0.3482, 0.2426], ["Ge", "4d", 0, 0.2349, 0.9222], ["Te", "2a", 0, 0, 0.6609], ["Te", "2b", 0, 0.5, 0.7604]], "relaxed_in": "r²SCAN", "before_relaxation": {"source": "a calculated one from the Alexandria database", "space_group": "Imm2", "cell": {"a": 4.014, "b": 13.915, "c": 8.858}, "sites": [["Sc", "2a", 0, 0, 0], ["Sc", "4d", 0, 0.1304, 0.403], ["Sc", "4d", 0, 0.3159, 0.6167], ["Sc", "4d", 0, 0.3493, 0.2427], ["Ge", "4d", 0, 0.233, 0.9232], ["Te", "2a", 0, 0, 0.6606], ["Te", "2b", 0, 0.5, 0.7602]]}}, "values": {"formation_energy_eV_per_atom": -0.913, "energy_above_hull_meV_per_atom": 41, "cohesive_energy_eV_per_atom": 4.59, "band_gap_eV": 0.0, "states_at_fermi_level_per_eV_per_atom": 0.55, "unenhanced_sommerfeld_coefficient_mJ_per_K2_per_mol_of_atoms": 1.29, "density_g_per_cm3": 4.81, "volume_Å3_per_atom": 22.43, "magnetic_order": "antiferromagnetic", "kind_of_order_is_decided_in_this_method": true, "net_moment_μB_per_formula_unit": 0.0, "formation_energy_with_spin_orbit_eV_per_atom": -0.909, "band_gap_with_spin_orbit_eV": 0.0, "states_at_fermi_level_with_spin_orbit_per_eV_per_atom": 0.55, "dimensions_of_bonding": 3, "is_polar": true, "nearest_neighbours_Å": {"Sc–Ge": 2.72, "Sc–Te": 2.85}, "neighbours": {"Sc1": "3 Te (1 at 3.00 and 2 at 3.05 Å), 2 Ge at 3.34 Å and 8 Sc (4 at 3.39 and 4 at 3.70 Å)", "Sc2": "2 Ge at 2.76 Å, 3 Te (1 at 2.91 and 2 at 2.98 Å) and 7 Sc at 3.21 to 3.62 Å", "Sc3": "3 Ge (2 at 2.72 and 1 at 2.96 Å), 1 Te at 2.85 Å and 8 Sc at 3.21 to 3.39 Å", "Sc4": "3 Ge (2 at 2.81 and 1 at 3.24 Å), 2 Te at 3.00 Å and 8 Sc at 3.26 to 3.70 Å", "Ge": "9 Sc at 2.72 to 3.34 Å", "Te1": "7 Sc (2 at 2.91 and 5 at 3.00 Å)", "Te2": "8 Sc (2 at 2.85, 4 at 2.98 and 2 at 3.05 Å)"}, "lowest_mixture_of_other_formulas": [{"formula": "Sc6GeTe2", "space_group": "Pnma", "share_of_atoms": 0.584, "formation_energy_eV_per_atom": -0.903, "structure_is_by_analogy": true}, {"formula": "Sc5Ge3", "space_group": "P6_3/mcm", "share_of_atoms": 0.312, "formation_energy_eV_per_atom": -0.919, "structure_is_from": "the Materials Project"}, {"formula": "ScTe", "space_group": "P6_3/mmc", "share_of_atoms": 0.104, "formation_energy_eV_per_atom": -1.342, "structure_is_from": "the Materials Project"}], "energy_above_that_mixture_meV_per_atom": 41}, "notes_on_the_results": {"notes": ["Through its 1 to 3 Te, each Sc shares a face with 0 to 1 Sc, edges with 0 to 2 Sc, and corners with 7 to 16 Sc (Sc–Te–Sc 70 to 152°). That count leaves out Ge.", "The relaxed crystal is itself among the listed phases, one from Alexandria."]}, "run_times": {"relaxation_and_ground_state": ["The learned potential PET-MAD, first guess at the structure, which DFT may not use (11 atoms): 13 s on 4 vCPUs (Intel Xeon).", "r²SCAN single point, 13 runs: from 13 s (11 atoms, 216 k-points, light settings) to 8.7 min (22 atoms, 120 k-points, spin-polarised, light settings) on 4 vCPUs, summing to 41 min.", "r²SCAN single point, 3 runs (spin-polarised): from 67 s (11 atoms, 400 k-points) to 1.7 min (22 atoms, 108 k-points, light settings) on 16 vCPUs (Intel Xeon), summing to 4.0 min.", "r²SCAN single point (22 atoms, 216 k-points, spin-polarised): 7 s on one H100 GPU.", "r²SCAN relaxation (11 atoms, 192 k-points, spin-polarised, 6 steps): 6.0 min on 4 vCPUs (Intel Xeon Platinum 8488C).", "r²SCAN relaxation (22 atoms, 80 k-points, spin-polarised, 4 steps): 7 s on one H100 GPU.", "r²SCAN single point with band energies (22 atoms, 216 k-points, bands at 150 k-points, spin-polarised): 6.2 min on 16 vCPUs (Intel Xeon).", "r²SCAN single point with density of states (22 atoms, 45 k-points, 360-point k-mesh for the density of states, spin-polarised): 69 s on 16 vCPUs (AMD EPYC).", "r²SCAN+SOC single point with density of states (22 atoms, 45 k-points, 360-point k-mesh for the density of states): 18 min on 16 vCPUs (AMD EPYC).", "Together these used 11 vCPU-hours and 14 s of an H100."]}}